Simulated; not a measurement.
{"formula": "Li2CO3", "space_group": "C2/c", "property": "the cohesive energy, and the share of it that comes from correlation", "method": {"name": "AFQMC on cohesion, starting from the crystal as relaxed in r²SCAN", "program": "Our DFT code; VASP 6.6.1", "as_run": ["Our DFT code calculated the energy by auxiliary-field quantum Monte Carlo (AFQMC) for the structure that r²SCAN relaxed, in a supercell of 12 atoms at one k-point, with a basis made from PBEsol's orbitals. VASP carried it to the infinite crystal by the random-phase approximation (RPA) on Hartree–Fock orbitals."], "by_quantity": ["cohesive energy: AFQMC"], "in_general": "Auxiliary-field quantum Monte Carlo (AFQMC), without a constraint, in a supercell of up to 168 electrons, carried to the infinite crystal by Hartree–Fock and the random-phase approximation (RPA). It leaves out vibrations and spin–orbit coupling. Our DFT code does the random walk, with harder atomic datasets than a ground state's, at their own cutoff. VASP gives Hartree–Fock and the RPA. Our own scripts choose the supercells, extrapolate in the basis and the k-mesh, and add the parts.", "caveats": ["The error is judged from tests against measurements, the walk's noise and the supercell's shape."]}, "notes": ["Our DFT code calculated the energy by auxiliary-field quantum Monte Carlo (AFQMC) for the structure that r²SCAN relaxed, in a supercell of 12 atoms at one k-point, with a basis made from PBEsol's orbitals. VASP carried it to the infinite crystal by the random-phase approximation (RPA) on Hartree–Fock orbitals.", "The error is judged from tests against measurements, the walk's noise and the supercell's shape. Much of it cancels between two forms of one formula, whose corrections have differed by about 0.02 eV per atom in our runs. The walk had 156 orbitals, and was carried to a complete basis by walking with more for each electron in the same cell. The last part of that way is by a rule that we fitted on smaller crystals and free atoms. It adds 0.31 eV per atom to the crystal's energy, which the free atoms' calculated part largely cancels."], "caution": "Some of these results are doubtful; see the notes after them.", "structure": {"cell": {"a": 8.311, "b": 4.971, "c": 6.13, "beta": 114.1}, "sites": [["Li", "8f", 0.1971, 0.0522, 0.3369], ["C", "4e", 0, 0.5659, 0.25], ["O", "4e", 0, 0.8219, 0.25], ["O", "8f", 0.1468, 0.4352, 0.3136]], "relaxed_in": "r²SCAN", "starting_structure": "a measured one from the Crystallography Open Database"}, "values": {"cohesive_energy_by_AFQMC_in_eV_per_atom": 5.23, "correction_by_AFQMC_to_the_cohesive_energy_in_eV_per_atom": -0.01, "share_of_the_cohesive_energy_that_comes_from_correlation_in_%": 33}, "notes_on_the_results": {"notes": ["Cohesive energy by AFQMC: 5.23 ± 0.07 eV per atom, from free atoms that are calculated in the same way, without zero-point motion.", "r²SCAN itself gives 5.24 eV per atom, so the correction by AFQMC is −0.01 ± 0.07.", "That correction is no more than its error, so it doesn't settle whether the two methods disagree.", "On the same structure, Hartree–Fock gives 3.51 eV per atom, and with the RPA's correlation on its orbitals it gives 4.85. The walk adds 0.38 to that, since the RPA overstates the free atoms' correlation more than the crystal's. So correlation gives 33 ± 1% of the cohesive energy."], "on_the_method": {"uncertainty_of_the_calculation": {"cohesive energy": "0.07 eV per atom"}}}, "run_times": {"this_calculation": ["Our DFT code, PBEsol ground state (12 atoms, 3×3×3 k-mesh): 2 s on 4 vCPUs (AMD EPYC).", "Our DFT code, free-projection AFQMC energy with its PBEsol orbitals (12 atoms, 1 k-point, 48 correlated electrons, 156 orbitals, statistical error of 0.5 meV per atom): 3.7 min on 16 vCPUs (AMD EPYC).", "Our DFT code, free-projection AFQMC energy with its PBEsol orbitals (12 atoms, 1 k-point, 48 correlated electrons, 288 orbitals, statistical error of 0.8 meV per atom): 18 min on 32 vCPUs (Intel Xeon)."]}}